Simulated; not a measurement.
{"formula": "Mg5In2", "space_group": "Ibam", "property": "relaxed structure and formation energy", "method": {"name": "r²SCAN", "program": "dft", "known_error": "On alloys and other crystals with few anions or none in our tests, it missed measured formation enthalpies by 0.05 eV per atom and volumes by 1.5% on average. Its competing phases and elements may have used one too. Put on one zero, their energies agreed within 0.13 meV per atom in nine of ten, but about one magnetic run in fifty ended in another state."}, "notes": ["A learned potential took the relaxation's first steps, and DFT finished it. No distortion of lower symmetry was looked for, except any that an order of spins or orbitals brings, so the crystal may be unstable against one.", "The hull is built from a list of measured and predicted phases of these elements, in the same method. Most of those were relaxed by a learned potential and then loosely by DFT, which in a few left the potential's cell as it was.", "The states at the Fermi level are averaged over about 0.1 eV.", "A label such as Mg1 counts that element's sites, in the structure's order.", "The formation energy is relative to hcp Mg and tetragonal In.", "Our list of phases has no other structure of this formula, so none was compared."], "structure": {"cell": {"a": 7.311, "b": 14.091, "c": 6.216}, "sites": [["Mg", "4a", 0, 0, 0.25], ["Mg", "8g", 0, 0.2327, 0.25], ["Mg", "8j", 0.1642, 0.4115, 0], ["In", "8j", 0.2326, 0.622, 0]], "relaxed_in": "r²SCAN", "before_relaxation": {"source": "a calculated one from the Materials Project", "space_group": "Ibam", "cell": {"a": 7.336, "b": 13.973, "c": 6.227}, "sites": [["Mg", "4a", 0, 0, 0.25], ["Mg", "8g", 0, 0.2313, 0.25], ["Mg", "8j", 0.164, 0.411, 0], ["In", "8j", 0.2311, 0.6221, 0]]}}, "values": {"formation_energy_eV_per_atom": -0.12, "energy_above_hull_meV_per_atom": 0, "cohesive_energy_eV_per_atom": 2.03, "band_gap_eV": 0.0, "states_at_fermi_level_per_eV_per_atom": 0.35, "unenhanced_sommerfeld_coefficient_mJ_per_K2_per_mol_of_atoms": 0.82, "density_g_per_cm3": 3.64, "volume_Å3_per_atom": 22.87, "magnetic_order": "none", "dimensions_of_bonding": 3, "is_polar": false, "nearest_neighbours_Å": {"Mg–In": 2.94}, "neighbours": {"Mg1": "4 In at 3.03 Å and 8 Mg (2 at 3.11, 4 at 3.16 and 2 at 3.28 Å) [cuboctahedron]", "Mg2": "4 In (2 at 2.94 and 2 at 3.08 Å) and 9 Mg at 3.11 to 3.69 Å", "Mg3": "4 In (1 at 2.94, 1 at 3.01 and 2 at 3.18 Å) and 7 Mg at 3.16 to 3.55 Å", "In": "10 Mg at 2.94 to 3.18 Å"}, "lowest_mixture_of_other_formulas": [{"formula": "Mg3In", "space_group": "Pm-3m", "share_of_atoms": 0.571, "formation_energy_eV_per_atom": -0.111, "structure_is_from": "the Materials Project"}, {"formula": "Mg2In", "space_group": "P-62m", "share_of_atoms": 0.429, "formation_energy_eV_per_atom": -0.13, "structure_is_from": "the Materials Project"}], "energy_above_that_mixture_meV_per_atom": -1}, "notes_on_the_results": {"notes": ["The relaxed crystal is itself among the listed phases, one from the Materials Project, and the Materials Project or the COD lists a sample in its space group.", "No lower state came from starting with parallel or opposed spins."]}, "run_times": {"relaxation_and_ground_state": ["r²SCAN single point, 2 runs (14 atoms): 10 s (120 k-points, light settings) and 14 s (32 k-points, spin-polarised) on 4 vCPUs (AMD EPYC).", "r²SCAN single point, 8 runs: from 8 s (14 atoms, 300 k-points) to 14 s (28 atoms, 60 k-points, spin-polarised, light settings) on 16 vCPUs (AMD EPYC), summing to 87 s.", "r²SCAN relaxation, 2 runs (14 atoms): 14 s (135 k-points, 6 steps) and 14 s (300 k-points, 4 steps) on 16 vCPUs (AMD EPYC).", "r²SCAN single point with band energies (14 atoms, 147 k-points, bands at 132 k-points): 15 s on 16 vCPUs (AMD EPYC).", "Together these used 36 vCPU-minutes."]}}